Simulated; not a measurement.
{"formula": "MgCd2Se2S", "space_group": "Cmc2_1", "property": "point defect", "of": {"defect": "N on Se's site"}, "method": {"name": "DD-RSH-CAM supercell at one k-point, with the atoms held where r²SCAN+rVV10 left them after a search in PBEsol, and corrected for its size", "program": "VASP 6.6.1, with our DFT code for the band gap and the permittivities, and pydefect 0.10.1 for the correction", "known_error": "Four deep acceptors' levels were 0.4 to 1.2 eV deeper than measured."}, "notes": ["Charges from +1 to −1 were calculated, in a supercell of 48 atoms whose images lie 10.0 Å apart. There, at one mean-value k-point, away from Γ, VASP relaxed nine defect structures with PBEsol, and then, with r²SCAN+rVV10, the best at each charge that the defect held. A relaxation stops, often at its first step in the second functional, once it is predicted to gain under 4 meV more in the first or 8 meV in the second, and that gain is counted. One that runs out of steps may have up to 50 meV left. The size correction (after Kumagai and Oba) uses a static permittivity of 8.1 to 8.7 by axis.", "Only the nearest neighbours are listed, so longer bonds may be left out.", "The remaining notes are on the crystal's structure and ground state.", "The gap in r²SCAN+rVV10 is typically 20 to 30% too narrow, by our tests."], "caution": "Some of these results are doubtful; see the notes after them.", "values": {"host_band_gap_eV": 3.13, "stable_charges": [0, -1], "further_charges_may_be_stable": true, "transition_levels": [{"charges": "0/-1", "above_valence_band_eV": 1.11, "below_conduction_band_eV": 2.02}]}, "structure": {"cell": {"a": 12.679, "b": 7.286, "c": 6.844}, "sites": [["Mg", "4a", 0, 0.153, 0], ["Cd", "8b", 0.1608, 0.3266, 0.4818], ["Se", "8b", 0.1607, 0.327, 0.869], ["S", "4a", 0, 0.1538, 0.3571]], "relaxed_in": "r²SCAN+rVV10", "starting_structure": "a calculated one from the Alexandria database"}, "ground_state": {"method": "r²SCAN+rVV10", "program": "our DFT code", "energy_above_hull_meV_per_atom": 42, "magnetic_order": "none"}, "notes_on_the_results": {"notes": ["VASP then ran DD-RSH-CAM on three of the defect's structures and on the perfect cell, with the atoms held. Those are the states that were stable in r²SCAN or might become so, and the hybrid hasn't tested any other charge. The valence-band top is the perfect cell's highest level, moved by r²SCAN's step from its k-point to the true top, and the gap of 3.1 eV is DD-RSH-CAM's by our DFT code. DD-RSH-CAM's share of exact exchange falls from 100% at short range to 19% at long range, which is the inverse of the crystal's electronic permittivity, and is half way between at 0.4 Å.", "As the Fermi level rises through the gap, the defect's charge goes from 0 to −1. (0/−1) lies 1.11 eV above the valence-band top and 2.02 eV below the conduction-band bottom. No positive state was found to be stable in the gap (but no starting structure put a second hole into the first one's distortion).", "Counting from the valence-band top, the study from r²SCAN+rVV10's energies, in HSE06's gap of 2.5 eV, has (0/−1) at 0.63 eV. That puts (0/−1) 1.84 eV below HSE06's conduction-band bottom. That study's energy at a charge of 0 isn't plain r²SCAN's, whose self-interaction tends to spread a carrier. The trapped hole's energy is taken from its orbital, as calculated in the same structure without that carrier.", "At a charge of −1, it has 1 Mg at 2.01 Å and 3 Cd at 2.19 Å, where Se had 1 Mg at 2.56 Å and 3 Cd at 2.64 Å. At a charge of 0, with one unpaired electron and 79% of the atoms' spin on one N, it has 1 Mg at 2.06 Å and 3 Cd at 2.23 to 2.30 Å, where Se had 1 Mg at 2.56 Å and 3 Cd at 2.64 Å.", "With self-interaction taken out, the study in r²SCAN traps a hole 0.63 eV from the valence-band top, at a charge of 0. Methods can differ by half an eV or more on such a carrier, even on one structure.", "At a charge of +1 at least one starting structure didn't settle, or rearranged the whole cell, and is left out."]}, "run_times": {"this_property": ["Our DFT code, r²SCAN DFPT permittivity and Born charges with their ground state (12 atoms, 60 k-points, 5×5×5 k-mesh for the density and further k-points of its own for the field's response): 70 s on 16 vCPUs (AMD EPYC).", "Our DFT code, RPA@r²SCAN dielectric matrix at one q-point with its ground state (12 atoms, 4 k-points, 1,319 empty bands, 150 eV screening cutoff): 55 s on 16 vCPUs (AMD EPYC).", "Our DFT code, DD-RSH-CAM single point (12 atoms, 36 k-points): 1.8 min on 16 vCPUs (AMD EPYC).", "Our DFT code, DD-RSH-CAM's screened stand-in single point with band energies (12 atoms, 36 k-points, bands at 1 k-point): 1.8 min on 16 vCPUs (AMD EPYC).", "Our DFT code, r²SCAN single point, 2 runs (12 atoms): 14 s (36 k-points) and 30 s (120 k-points) on 4 vCPUs (AMD EPYC).", "Our DFT code, r²SCAN single point with band energies, 2 runs (12 atoms, 36 k-points): 13 s (bands at 4 k-points) and 38 s (bands at 55 k-points) on 4 vCPUs (AMD EPYC).", "Our DFT code, HSE06 single point with band energies (12 atoms, 36 k-points, bands at 1 k-point): 86 s on 16 vCPUs (AMD EPYC).", "Our DFT code, r²SCAN single point with band energies (12 atoms, 64 k-points, bands at 4 k-points): 12 s on 4 vCPUs (AMD EPYC 9R45).", "Our DFT code, r²SCAN DFPT Γ-point phonons, permittivity and Born charges with their ground state (12 atoms, 60 k-points, 5×5×5 k-mesh for the density and further k-points of its own for the field's response): 7.2 min on 4 vCPUs (Intel Xeon 6975P-C).", "pydefect, finite-size charge corrections, 18 runs: 2 to 5 s each on 4 vCPUs (AMD EPYC), summing to 45 s.", "Its runs, timed or not, include those on the perfect crystal, and the semilocal search for the defect's structures."]}}